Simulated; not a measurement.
{"formula": "SiO2", "space_group": "P3_221", "property": "refractive index and optical absorption", "method": {"name": "r²SCAN by independent particles, moved to HSE06's gap, without excitons, local fields, phonons or spin–orbit coupling", "program": "dft", "known_error": "In our tests on 54 crystals with direct gaps over 1.2 eV, it missed the refractive index measured below the gap by 3% on average, while Abbe numbers were about a quarter too high, and absorption near the edge was often only half the measured."}, "notes": ["The onsets share the error of HSE06's gap. In our tests on 19 crystals other than halides to which it gave over 6 eV, HSE06 missed the measured gap, mostly an edge of absorption, by 0.65 eV on average, and was usually too narrow.", "Coordinates of k are in the reciprocal axes of the conventional cell.", "The remaining notes are on the crystal's structure and ground state.", "The gap in r²SCAN is typically 20 to 30% too narrow, by our tests."], "structure": {"cell": {"a": 4.922, "c": 5.417}, "sites": [["Si", "3a", 0.4692, 0, "2/3"], ["O", "6c", 0.1446, 0.7313, 0.5485]], "relaxed_in": "r²SCAN", "starting_structure": "a measured one from the Crystallography Open Database"}, "values": {"refractive_index_at_long_wavelengths": 1.52, "electronic_permittivity": 2.32, "refractive_index_at_589_nm": 1.53, "birefringence_at_long_wavelengths": 0.003, "birefringence_at_589_nm": 0.003, "abbe_number": 93, "onset_of_direct_absorption_at_1_per_μm_eV": 9.24, "onset_above_band_gap_eV": 1.46, "onset_of_direct_absorption_at_10_per_μm_eV": 9.56, "direct_absorption_at_589_nm_per_μm": 0, "efficiency_of_an_ideal_solar_cell_0.5_μm_thick_by_direct_absorption_percent": 0.0}, "measured": ["The measured optical gap is 9.65 eV, at an unstated temperature, by electron energy-loss spectroscopy, taken here to be of the form with space group P3_221 (Garvie et al., American Mineralogist, 2000).", "Another published value of the optical gap is 8.5 eV, the onset of absorption, not the exciton's peak, at 80 K, by optical absorption, on a single crystal, taken here to be of the form with space group P3_221 (Trukhin and Truhins, arXiv:1209.4200, 2012).", "The measured refractive index is 1.553, for light polarised along c, in white light, by grain immersion in oils, on grains of a natural crystal (Swanson et al., NBS Circular 539, 1954).", "The measured refractive index is 1.544, for light polarised in the basal plane, in white light, by grain immersion in oils, on grains of a natural crystal (Swanson et al., NBS Circular 539, 1954).", "A measured optical gap includes the effect of vibrations, which usually narrow it, by as much as 1 eV in the widest gaps. The exciton's binding lowers it too, and only some calculations include that. It can lie above a calculated one where the gap is indirect or forbidden, or where it is read from a Tauc plot, which depends on the kind of transition that is assumed.", "An index that is measured with visible or near-infrared light lies above its long-wavelength limit, and the more so the nearer the light is to the gap.", "Measured: electronic permittivity 2.4 (α-quartz).", "Measured: refractive index 1.5442 (quartz, at 589 nm, 293 K).", "Measured: refractive index 1.544 (quartz, at 589 nm, birefringent).", "Measured: refractive index 1.55 (quartz, average index).", "Measured: size of the birefringence 0.009 (quartz (amethyst), single crystal).", "Measured: size of the birefringence 0.009 (quartz, approximate value).", "Measured: size of the birefringence 0.009 (quartz, amethyst quartz)."], "ground_state": {"method": "r²SCAN", "program": "dft", "energy_above_hull_meV_per_atom": 0, "magnetic_order": "none"}, "notes_on_the_results": {"notes": ["Every transition is moved up by 1.20 eV, which makes the least direct gap 8.08 eV, as in HSE06. The band gap in HSE06 is 7.78 eV, and without phonons nothing is absorbed between the two.", "The transition across r²SCAN's least direct gap, at a point near k = (0, 0, 0.06), is weak: its Kane energy 2|p|²/m is 0.01 eV, as a mean over polarisations (0.02 across c and 0.00 along c). The first transition at that point whose mean Kane energy is 1 eV or more lies 1.23 eV higher.", "Direct absorption that is under 1 per μm, but can still matter in a thick piece, begins at the least direct gap of 8.08 eV.", "The polarisations' onsets lie close together: their spread, from where one reaches 1 per μm to where all do, is 0.02 eV.", "Up to 15 eV, the mean ε₂, smoothed, has peaks of 3.1 at 12.2 eV and 2.5 at 13.9 eV."]}, "run_times": {"this_property": ["HSE06 single point with band energies (9 atoms, 4×4×4 k-mesh, bands at 3 k-points): 9 s on 16 vCPUs (AMD EPYC).", "r²SCAN single point with independent-particle optics, 2 runs (9 atoms, 144 k-points): 9 s (1 k-point for the optics, 20 empty bands) and 3.8 min (30 empty bands) on 4 vCPUs (Intel Xeon).", "Together these used 18 vCPU-minutes."]}}